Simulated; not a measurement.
{"material": "amorphous Al₃₉Si₃₅Ba₂₆ oxide", "nominal_atomic_percent": {"Al": 15.32, "Ba": 10.22, "O": 60.71, "Si": 13.75}, "how_its_cells_were_made": "The learned potential PET-MAD-S 1.6 cooled 6 melts of about 102 atoms (starting temperature 3900 to 4500 K) at 85 to 98 K/ps, with its pressure corrected to DFT's, to 45% of their starting temperature, and then to 300 K in a few ps. VASP, in r²SCAN+rVV10 without spin, then relaxed each glass's atoms and volume at 0 K. Springs kept the hot anions from pairing. So fast a quench leaves more disorder than a real glass has, and the composition may really crystallise or unmix.", "cells": 6, "density": {"method": "The volume that VASP's r²SCAN+rVV10 gave after the learned potential's quench.", "known_error": "It was 4% from the measured density (root mean square) in 45 oxide glasses and dense films.", "g_per_cm3": 3.52}, "thermal_conductivity": {"method": "Calculated by the harmonic theory of Allen and Feldman, in r²SCAN+rVV10 without spin, by our plane-wave PAW DFT code. That relaxed each cell's atoms again at its volume, to 0.003 eV/Å, and found its force constants by perturbation theory, at 500 eV and Γ. They were interpolated to 4×4×4 wavevectors, with the long-ranged forces of the Born charges. A mode's diffusivity sums its couplings to the others by the heat flux, and we gave that sum's delta function a Gaussian's standard deviation of 1.2 to 1.3 meV, which is four spacings of the lower half of the modes. The modes have Bose–Einstein statistics, and the structure is frozen at every temperature. Anharmonicity, the long free paths of sound waves, any electrons' heat and a film's interfaces are left out.", "known_error": "It usually reads low, and it failed its check on films. For about 55 bulk oxide glasses at room temperature, it gave a median 0.8 of the measured value, and 0.65 to 1.1 for eight in ten. About a quarter of those were measured as diffusivities, which we multiplied by our own heat capacities. For 19 oxide and nitride films the median was 0.8 too, but that range was 0.5 to 1.6, and it predicted the changes between one laboratory's films no better than assuming none. In–Zn and In–Ga–Zn oxides read 0.45 to 0.75, and no oxide of Hf or Zr could be checked. Other temperatures are nearly unchecked, and the cold values can be much lower still, as Si₃N₄'s was at 100 K.", "numerical_tests": "In tests on three to fourteen oxide cells each, other k-points, a higher cutoff or HSE06 moved the value at 300 K by under 2%. Twice the atoms moved Al₂O₃'s by 2%, and SiO₂'s by −1 ± 8%. VASP's force constants, with our own sum, agreed within 3% in two cells.", "cautions": ["Some of these results are doubtful; see the notes after them."], "at_300_k_w_per_m_k": 0.693, "its_standard_error_over_the_cells": 0.01, "by_cell_at_300_k_w_per_m_k": {"1": 0.693, "2": 0.688, "3": 0.731, "4": 0.666, "5": 0.673, "6": 0.707}, "thermal_diffusivity_at_300_k_mm2_per_s": 0.375, "by_temperature_w_per_m_k": {"100 K": 0.359, "150 K": 0.489, "200 K": 0.58, "250 K": 0.645, "300 K": 0.693, "400 K": 0.757, "500 K": 0.795, "600 K": 0.82}, "notes_on_the_results": {"cautions": ["In cells 5 and 6, some interpolated modes away from Γ are imaginary, and are left out."]}}, "minimum_thermal_conductivity": {"method": "Cahill and Pohl's formula, for comparison, with the speeds of sound from Voigt's averages of VASP's r²SCAN+rVV10 elastic constants. For those a learned potential proposed how the ions follow a strain.", "known_error": "For about 75 oxides and nitrides, the value at 300 K was a median 1.0 times the measured one, and 0.7 to 1.6 for eight in ten. Such cells' Young's moduli average about a fifth under the measured ones, so the speeds are probably a tenth low.", "longitudinal_and_transverse_speeds_km_per_s": [4.88, 2.68], "at_300_k_w_per_m_k": 0.85, "at_high_temperature_w_per_m_k": 0.94}, "thermodynamics": {"method": "Our harmonic sums over the same r²SCAN+rVV10 modes of our DFT code, at constant volume.", "known_error": "They weren't checked against measurements. They leave out anharmonicity, expansion, the glass transition and the configurational entropy.", "heat_capacity_j_per_g_k": {"100 K": 0.222, "150 K": 0.322, "200 K": 0.404, "250 K": 0.471, "300 K": 0.525, "400 K": 0.604, "500 K": 0.655, "600 K": 0.689}, "vibrational_entropy_at_300_k_j_per_k_and_mole_of_atoms": 18.1, "zero_point_energy_mev_per_atom": 86.3}, "vibrations": {"method": "Our sums over the same harmonic r²SCAN+rVV10 modes and Allen–Feldman diffusivities of our DFT code, with the cells pooled. A participation ratio is 1 where all atoms share a mode's energy equally.", "known_error": "They weren't checked against measurements. In four cells of various glasses, VASP's wavenumbers agreed within about 5 cm⁻¹ (root mean square). So small a cell describes the lowest band poorly, and overstates a localised mode's participation ratio.", "columns": ["per cent of the modes", "their mean diffusivity in mm²/s", "per cent of the conductivity at 300 K", "their mean participation ratio at Γ", "per cent of the infrared intensity at Γ, by the Born charges of every cell"], "by_wavenumber_per_cm": {"0 to 100": [10.9, 0.508, 22.0, 0.15, 1.5], "100 to 200": [14.8, 0.459, 25.9, 0.41, 3.6], "200 to 300": [12.5, 0.427, 19.0, 0.44, 2.8], "300 to 400": [12.3, 0.382, 14.9, 0.43, 6.4], "400 to 500": [10.5, 0.286, 8.3, 0.41, 9.2], "500 to 600": [6.6, 0.208, 3.2, 0.31, 4.9], "600 to 700": [7.2, 0.214, 2.9, 0.28, 8.3], "700 to 800": [6.1, 0.153, 1.4, 0.2, 10.2], "800 to 900": [4.3, 0.081, 0.4, 0.08, 13.7], "900 to 1000": [7.4, 0.149, 1.0, 0.14, 21.4], "1000 to 1100": [6.4, 0.199, 0.9, 0.13, 15.2], "1100 to 1200": [1.1, 0.154, 0.1, 0.05, 2.9]}}, "dielectric_response": {"method": "Perturbation theory in r²SCAN+rVV10 by our DFT code, on a shifted 2×2×2 mesh, with the ions' part from the harmonic modes at Γ. One soft mode can dominate that part in a cell, so these are medians over every cell.", "known_error": "These weren't themselves checked against measurements. In 356 oxide cells both constants were a median 2% above those of a method in VASP, whose static constant erred by about 25% against measured oxides. That one was 1.6 to 1.8 times too high for five of nine films with much La or Zr, and only 0.4 to 0.6 of the four highest measured constants, those of Nb₂O₅, SrTa₂O₆, LaLuO₃ and a bismuth borate.", "electronic_dielectric_constant": 2.63, "static_dielectric_constant": 9.11, "mean_born_charges_e": {"Al": 2.58, "Ba": 2.62, "O": -1.78, "Si": 3.06}}, "run_times": ["r²SCAN+rVV10 relaxation, perturbation theory with a field and Allen–Feldman sums in our DFT code, 6 runs (97 to 104 atoms): 470 to 681 s each on 16 vCPUs (AMD EPYC)."]}